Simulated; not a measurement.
{"step": "SiH2OCH(CH2N(CH3)2)(CH3)* → SiHOCH(CH2N(CH3)2)(CH3)* + H*", "face": "NiSi₂(111)", "about": "Part of a network of reactions for the thermal atomic layer deposition of NiSi2 on itself. The slab was cut from the crystal at rev-vdW-DF2's lattice (a = 5.437 Å), and is 10.9 Å thick, with its lowest 50% of atoms held and Si outermost. In rev-vdW-DF2 it had the lowest surface energy of 18 endings of 9 low-index faces that aren't polar, each in its smallest cell, at chemical potentials midway between those of the film's equilibria with its two neighbouring solids. In rev-vdW-DF2's tests of this slab with Cl, CO and an adatom, a finer k-mesh than the energies' moved an energy of adsorption by up to 0.02 eV (2.5%), a wider cell (where the site was the same) by 0.009 eV (1.1%), and more held layers by 0.01 eV (1.2%), where the percentages are of those energies' mean size.", "method": "Plane-wave PAW DFT in our DFT code. rev-vdW-DF2 made the structures and vibrations, from starts that learned potentials proposed, and r²SCAN+rVV10, optB88-vdW and RPBE are single points on those structures. optB88-vdW is close kin to rev-vdW-DF2, so their agreement shows little, and RPBE has no dispersion, so it binds large fragments too weakly. A star marks what is adsorbed. Each fragment is alone in its cell on a clean face, where a film that grows is crowded and rough. Energies are electronic, with no zero-point energy unless they say so. The slab is Ni36Si72, with its lowest 54 atoms held, in a cell of 1.15 nm² by 30 Å, with a dipole correction. Its k-mesh is 2×2 shifted for structures and 3×3 shifted for energies, which are extrapolated from a Gaussian smearing of 0.2 eV. Each energy had a search for lower electronic states. rev-vdW-DF2's also tested for a magnet, and the other methods have spin only where it found one. Wavenumbers are with the slab held still, so by the reduced mass the stretch of a bond to one of its atoms is too low, by up to about half where that atom is much the lighter. Reactants and products are each at their lowest found, and apart, from runs that aren't among those timed here. Atoms count as bonded within 1.22 times the sum of their covalent radii plus 0.1 Å, and hollows of different stacking aren't told apart.", "search": "The learned potential PET-MAD began 18 scans and 40 guesses with the bonds half made, and refined the lowest, which it also tried at 24 other places. Another learned potential climbed from 32 copies of the lowest tops. DFT tried 4 of the lowest paths, and a lower one may exist. Moves between sites and conformers are taken to be faster than the step. One calculator jumped between all these structures, which is the likely cause of any warning on its trajectory's energy.", "known_errors": ["Against 15 barriers of small molecules on Ru, Rh, Ir and NiAl, derived from measurements (three are those of functionals that match molecular beams, one of them RPBE), the mean absolute error was 0.41 eV (46% of the mean size) in rev-vdW-DF2, 0.50 (55%) in r²SCAN+rVV10, 0.35 (39%) in optB88-vdW and 0.16 (18%) in RPBE. On average rev-vdW-DF2 put the 7 from the gas 0.56 eV (77%) too low, the 5 splittings on the surface 0.29 eV (31%) too low and the 3 recombinations 0.28 eV (22%) too high. In rev-vdW-DF2, 29 differences between them of over 0.2 eV (0.87 on average) were 58% off, and 86% had the right sign. So rev-vdW-DF2 missed our pass mark (0.2 eV and 25%, with differences under 50% off and 85% right in sign). RPBE met it. Trends between faces are barely tested. No measured case had a halogen, a precursor or a large ligand, or was on Mo or a silicide.", "A random 162 steps were searched again on PET-MAD alone, about three times as hard and from another seed. In rev-vdW-DF2 its top was over 0.1 eV lower (about 14% of a typical barrier) in 24, and that much higher in 11. Only 10 of the lower ones were converged saddles that lead to the products, and those were at most 0.5 eV lower.", "As a test of the program alone, VASP made r²SCAN+rVV10 single points on the same structures for 1099 steps of smaller fragments without spin. Its barriers differed from our DFT code's by a mean 0.004 eV (0.6% of their mean size), and by at most 0.03."], "outcome": "The top is a saddle that was converged on DFT's forces, with a negative curvature along its mode. DFT relaxations from its two sides gave the structures before and after it. Those could stop at 0.05 eV/Å, so either may be a shelf and no true minimum.", "top_above_the_reactants_eV": {"rev-vdW-DF2": 0.98, "r²SCAN+rVV10": 1.06, "optB88-vdW": 1.04, "RPBE": 0.87, "range": "0.19 eV, 19% of their mean size (0.08 eV without RPBE)"}, "reaction_energy_eV": {"rev-vdW-DF2": 0.28, "r²SCAN+rVV10": 0.2, "optB88-vdW": 0.36, "RPBE": 0.21, "range": "0.16 eV, 61% of their mean size (0.16 eV without RPBE)", "signs": "agree"}, "rates": {"about": "By transition-state theory, at kT/h over the highest in free energy of the top and the two sides, with no tunnelling, diffusion or count of equivalent paths. Where two fragments meet, a constant is per site, and is to be multiplied by both coverages. The adsorbate's atoms vibrate harmonically on a rigid slab, with imaginary modes and those under 50 cm⁻¹ raised to that, which understates the entropy of what is loosely bound.", "°C": [200, 300, 400], "forward": {"rev-vdW-DF2_zero_point_change_to_the_top_eV": -0.1, "rev-vdW-DF2_prefactor_over_the_top_at_300_°C_per_s": "9.6e+12", "log10_rate_constant_per_s": {"rev-vdW-DF2": [3.5, 5.2, 6.4], "r²SCAN+rVV10": [2.6, 4.5, 5.8], "optB88-vdW": [2.9, 4.7, 6.0], "RPBE": [4.7, 6.2, 7.3], "range": [2.1, 1.7, 1.5], "range_without_RPBE": [0.9, 0.7, 0.6]}}, "backward": {"rev-vdW-DF2_zero_point_change_to_the_top_eV": -0.06, "rev-vdW-DF2_prefactor_over_the_top_at_300_°C_per_s": "1.7e+13", "log10_rate_constant_per_s": {"rev-vdW-DF2": [6.3, 7.6, 8.5], "r²SCAN+rVV10": [4.6, 6.2, 7.3], "optB88-vdW": [6.6, 7.8, 8.6], "RPBE": [6.8, 8.0, 8.8], "range": [2.2, 1.8, 1.5], "range_without_RPBE": [2.0, 1.6, 1.3]}}}, "in_rev-vdW-DF2": {"apart": {"SiH2OCH(CH2N(CH3)2)(CH3)*": "N to 1 Si; Si to 1 Si", "SiHOCH(CH2N(CH3)2)(CH3)*": "N to 1 Si; Si to 1 Ni and 2 Si", "H*": "H to 1 Si"}, "along_the_path": {"before": {"eV_against_the_top_on_the_structures_mesh": -0.82, "parting_Si20–H22_Å": 1.5, "bonded": "N to 1 Si; Si to 1 Si"}, "top": {"eV_against_the_top_on_the_structures_mesh": 0.0, "parting_Si20–H22_Å": 2.1, "bonded": "N to 1 Si; Si to 1 Ni and 2 Si; H to 1 Si"}, "after": {"eV_against_the_top_on_the_structures_mesh": -0.2, "parting_Si20–H22_Å": 3.16, "bonded": "N to 1 Si; Si to 1 Ni and 1 Si; H to 1 Si"}}, "at_the_top": {"bonds_to_the_slab_Å": {"N10–Si(s)": [2.23], "Si20–Si(s)": [2.31, 2.92], "Si20–Ni(s)": [2.64], "H22–Si(s)": [1.58]}, "own_bonds_Å": {"C1–C5": 1.52, "C5–C7": 1.55, "C7–N10": 1.51, "N10–C11": 1.48, "N10–C15": 1.48, "C5–O19": 1.43, "O19–Si20": 1.67, "Si20–H21": 1.5}, "bader_charge_e": -0.42, "bader_charges_e": {"C1": 0.03, "C5": 0.49, "C7": 0.26, "N10": -1.02, "C11": 0.28, "C15": 0.29, "O19": -1.33, "Si20": 1.58}, "work_function_eV": {"clean": 4.74, "with_it": 3.73}, "d_band_centre_of_the_bonded_atoms_when_clean_eV": -2.67, "largest_move_of_a_slab_atom_Å": 0.13, "wavenumbers_cm-1": "353i 61 70 76 88 104 150 188 199 202 242 243 283 308 325 359 364 418 421 466 477 486 567 697 748 798 846 877 957 975 1006 1038 1075 1088 1106 1149 1163 1216 1252 1301 1311 1347 1365 1389 1408 1420 1428 1431 1435 1441 1448 1456 1647 2103 2819 2901 2919 2925 2957 2962 3000 3008 3021 3036 3037 3051", "structure_Å": "C1 0.00 0.00 4.24; H2 0.75 0.79 4.36; H3 0.52 -0.97 4.23; H4 -0.67 0.02 5.11; C5 -0.81 0.14 2.96; H6 -0.13 0.10 2.08; C7 -1.66 1.43 2.87; H8 -2.05 1.66 3.87; H9 -2.53 1.24 2.21; N10 -1.00 2.68 2.33; C11 -1.79 3.85 2.79; H12 -1.75 3.91 3.89; H13 -1.38 4.76 2.35; H14 -2.83 3.74 2.46; C15 0.40 2.86 2.79; H16 0.43 2.90 3.89; H17 0.78 3.80 2.38; H18 1.03 2.04 2.42; O19 -1.67 -1.00 2.93; Si20 -2.51 -1.78 1.71; H21 -3.50 -2.58 2.50; H22 -1.10 -3.33 1.64; Si(s) -0.99 2.86 0.11; Ni(s) -2.91 -2.64 -0.75; Si(s) -0.97 -3.67 0.11; Si(s) -2.94 -0.34 -0.04"}}, "run_times": ["a search for a fragment's poses with the learned potential PET-MAD (130 atoms): 1,793 s on 16 vCPUs (Intel Xeon).", "a search for a step's saddles with the learned potential PET-MAD (130 atoms): 1,774 s on 16 vCPUs (Intel Xeon).", "rev-vdW-DF2 search for a saddle and its ends in our DFT code, with the learned potential PET-MAD choosing the steps, 2 runs (130 atoms): 942 to 1,014 s each on 16 vCPUs (AMD EPYC, Intel Xeon).", "rev-vdW-DF2 relaxation of a slab in our DFT code (108 atoms): 33 s on 16 vCPUs (AMD EPYC).", "rev-vdW-DF2 single point on a slab in our DFT code, with a search for lower electronic states, 3 runs (108 to 130 atoms): 26 to 371 s each on 16 vCPUs (AMD EPYC).", "r²SCAN+rVV10 single point on a slab in our DFT code, with a search for lower electronic states, 2 runs (108 to 130 atoms): 154 to 206 s each on 16 vCPUs (AMD EPYC).", "optB88-vdW single point on a slab in our DFT code, with a search for lower electronic states, 2 runs (108 to 130 atoms): 47 to 99 s each on 16 vCPUs (AMD EPYC, Intel Xeon).", "RPBE single point on a slab in our DFT code, with a search for lower electronic states, 2 runs (108 to 130 atoms): 34 to 116 s each on 16 vCPUs (AMD EPYC, Intel Xeon).", "searches for saddles and their ends with a learned potential, and not DFT (130 atoms): 8 s on one shared H100.", "rev-vdW-DF2 force constants of an adsorbate by finite differences in our DFT code, 4 runs (130 atoms): 690 to 4,045 s each on 16 vCPUs (AMD EPYC, Intel Xeon)."]}